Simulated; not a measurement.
{"formula": "Na2IrCuH6", "space_group": "P-3m1", "property": "orbital make-up of the electronic states", "method": {"name": "r²SCAN, with Löwdin's projections of the states", "program": "our DFT code", "known_error": "In our tests on 61 crystals, our DFT code and VASP agreed within 0.05 eV on a centre and 1 point on a share nine times in ten, but another choice of orbitals often changes a share by 10 to 60% of itself, and typically moves a centre by 0.1 eV, or by 0.3 for an early metal's d and 0.7 for a metal's p."}, "notes": ["Our DFT code projects the states on free atoms' orbitals, made orthogonal by Löwdin's method, and our own script averages over energy, so counts and shares are approximate.", "A shell's centre is the mean energy of the middle 80% of its filled states, over all its element's atoms, and its marks are the means around their 10% and 90% points. Its count includes its share of the bonds, so a formally empty shell has one too.", "Energies are from the valence-band top, and states are counted down to −12 eV. A shell may have gaps between its marks, so its centre is a mean and needn't be a level. Weight in a distant band can pull a mark far out, and the centre too.", "The shares of the highest filled and the lowest empty state are means over any states that are degenerate with them. Those within 0.3 eV can differ, since a flatter band nearby can outweigh that state.", "These states are calculated without spin–orbit coupling, which would split Ir 5d.", "The remaining notes are on the crystal's structure and ground state.", "The gap in r²SCAN is typically 20 to 30% too narrow, by our tests."], "caution": "Some of these results are doubtful; see the notes after them.", "structure": {"cell": {"a": 5.141, "c": 4.952}, "sites": [["Na", "2d", "1/3", "2/3", 0.1765], ["Ir", "1a", 0, 0, 0], ["Cu", "1b", 0, 0, 0.5], ["H", "6i", 0.15, 0.85, 0.7938]], "relaxed_in": "r²SCAN", "starting_structure": "a calculated one from the Alexandria database"}, "values": {"filled_shells": {"Ir 5d": {"electrons_per_atom": 8.2, "centre_eV": -3.25, "lower_mark_eV": -6.2, "upper_mark_eV": -1.2}, "Cu 3d": {"electrons_per_atom": 9.8, "centre_eV": -1.39, "lower_mark_eV": -3.3, "upper_mark_eV": -0.5}, "H 1s": {"electrons_per_atom": 1.3, "centre_eV": -4.62, "lower_mark_eV": -7.4, "upper_mark_eV": -2.1}}, "shares_within_0.3_eV_of_the_valence_band_top_percent": {"Cu 3d": 59, "H 1s": 35, "Ir 5d": 3, "the rest": 3}, "shares_within_0.3_eV_of_the_conduction_band_bottom_percent": {"H 1s": 30, "Ir 5d": 28, "the rest": 41}, "shares_of_the_highest_filled_state_percent": {"Cu 3d": 55, "H 1s": 42, "the rest": 3}, "shares_of_the_lowest_empty_state_percent": {"Ir 5d": 30, "H 1s": 29, "the rest": 41}}, "ground_state": {"method": "r²SCAN", "program": "our DFT code", "energy_above_hull_meV_per_atom": 38, "magnetic_order": "none"}, "notes_on_the_results": {"notes": ["The rest of the states lies in shells that aren't named, such as most elements' outer s, or in no orbital, as between the atoms. At the conduction-band bottom it is so large that the named shells are a poor description. Most metals' empty p shells aren't projected on, so their neighbours' counts and shares take in part of that weight."]}, "run_times": {"this_property": ["Our DFT code, r²SCAN single point with density of states (10 atoms, 180 k-points, 1,859-point k-mesh for the density of states): 9 s on 16 vCPUs (Intel Xeon)."]}}